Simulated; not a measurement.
{"formula": "Hf3Ti2Al", "space_group": "Cmmm", "property": "Bader charges", "method": {"name": "r²SCAN, with Bader's analysis of the density", "program": "our DFT code", "known_error": "In our tests on over 100 crystals, our DFT code's and VASP's mean charges of an element differed by 0.01 e in the median, and by about 0.3 e at most, in perchlorates, where our DFT code's match a calculation with all the electrons."}, "notes": ["Sites are numbered by element in the order of the structure's list, and are given only where an element's atoms differ by 0.05 e or more.", "A Bader charge is not an oxidation state: in a salt it's usually smaller, and in an alloy it also counts how the atoms share the space.", "Our own script averages the atoms' charges, and gives any maximum of the density on a bond between two like atoms of a non-metal or metalloid to those atoms.", "Electrons between the atoms, as in an electride, count as an atom's unless the density has a maximum there.", "The values leave out spin–orbit coupling.", "The remaining notes are on the crystal's structure and ground state.", "r²SCAN can give a metal moments that are too large, or that the real one lacks, and can choose the wrong order."], "structure": {"cell": {"a": 4.451, "b": 13.711, "c": 3.863}, "sites": [["Hf", "2a", 0, 0, 0], ["Hf", "4i", 0, 0.3353, 0], ["Ti", "4j", 0, 0.171, 0.5], ["Al", "2c", 0.5, 0, 0.5]], "relaxed_in": "r²SCAN", "starting_structure": "a calculated one from the Alexandria database"}, "values": {"mean_charges_e": {"Hf": 0.12, "Ti": 0.41, "Al": -1.18}, "charges_of_unlike_sites_e": {"Hf1": 0.22, "Hf2": 0.07}, "mean_basin_volumes_Å3": {"Hf": 21.4, "Ti": 15.4, "Al": 22.8}}, "ground_state": {"method": "r²SCAN", "program": "our DFT code", "energy_above_hull_meV_per_atom": 59, "magnetic_order": "antiferromagnetic"}, "run_times": {"this_property": ["Our DFT code, r²SCAN single point with Bader charges (12 atoms, 384 k-points, spin-polarised): 35 s on 16 vCPUs (AMD EPYC)."]}}